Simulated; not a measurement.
{"formula": "Tm2Ni3B6", "space_group": "Cmmm", "property": "orbital make-up of the electronic states", "method": {"name": "r²SCAN, with Löwdin's projections of the states", "program": "our DFT code", "known_error": "In our tests on 61 crystals, our DFT code and VASP agreed within 0.05 eV on a centre and 1 point on a share nine times in ten, but another choice of orbitals often changes a share by 10 to 60% of itself, and typically moves a centre by 0.1 eV, or by 0.3 for an early metal's d and 0.7 for a metal's p."}, "notes": ["Our DFT code projects the states on free atoms' orbitals, made orthogonal by Löwdin's method, and our own script averages over energy, so counts and shares are approximate.", "A shell's centre is the mean energy of the middle 80% of its filled states, over all its element's atoms, and its marks are the means around their 10% and 90% points. Its count includes its share of the bonds, so a formally empty shell has one too.", "Energies are from the Fermi level, and states are counted down to −12 eV, or −17 for Tm 5d and B 2p. A shell may have gaps between its marks, so its centre is a mean and needn't be a level. Weight in a distant band can pull a mark far out, and the centre too.", "Densities of states are of both spins, and are converged to about 5%, except beside narrow peaks and in dips. Those at the Fermi level are averaged over about 0.1 eV, so beside a steep edge they take in its tail.", "The rest of the states lies in shells that aren't named, such as most elements' outer s, or in no orbital, as between the atoms. Most metals' empty p shells aren't projected on, so their neighbours' counts and shares take in part of that weight.", "The d shell of Tm is wide enough to take in part of the neighbours' states, so its weight in the filled states and at the Fermi level can be too high.", "The remaining notes are on the crystal's structure and ground state.", "Tm is calculated as trivalent, with its 4f electrons held in the core, so their moment and levels are left out. Its PAW file is pslibrary's, regenerated with an added f projector that was set by agreement with VASP."], "caution": "The crystal's structure or ground state is in some doubt; see the notes after the results.", "values": {"filled_shells": {"Tm 5d": {"electrons_per_atom": 2.1, "centre_eV": -3.95, "lower_mark_eV": -9.5, "upper_mark_eV": -0.8}, "Ni 3d": {"electrons_per_atom": 8.7, "centre_eV": -2.7, "lower_mark_eV": -4.5, "upper_mark_eV": -1.3}, "B 2p": {"electrons_per_atom": 2.6, "centre_eV": -4.39, "lower_mark_eV": -9.1, "upper_mark_eV": -1.2}}, "states_at_the_fermi_level_per_eV_per_atom": 0.33, "mean_states_per_eV_per_atom_in_ranges_from_the_fermi_level": {"−1.5 to 0 eV": 0.42, "−0.3 to 0 eV": 0.28, "0 to 0.3 eV": 0.37, "0 to 1.5 eV": 0.32}, "shares_at_the_fermi_level_percent": {"Ni 3d": 43, "B 2p": 28, "Tm 5d": 23, "the rest": 6}, "states_at_the_fermi_level_per_eV_per_atom_of_its_element": {"Tm 5d": 0.42, "Ni 3d": 0.52, "B 2p": 0.17}}, "structure": {"cell": {"a": 7.63, "b": 8.569, "c": 3.422}, "sites": [["Tm", "4i", 0, 0.2245, 0], ["Ni", "2c", 0.5, 0, 0.5], ["Ni", "4g", 0.2734, 0, 0], ["B", "4h", 0.1126, 0, 0.5], ["B", "8q", 0.2337, 0.3502, 0.5]], "relaxed_in": "r²SCAN", "starting_structure": "a calculated one from the Materials Project"}, "ground_state": {"method": "r²SCAN", "program": "our DFT code", "energy_above_hull_meV_per_atom": 0, "magnetic_order_without_4f_moments": "ferromagnetic"}, "notes_on_the_results": {"notes": ["Within 1.5 eV of the Fermi level the density of states, per eV and atom and averaged over about 0.1 eV, is highest (0.77) at −1.45 eV. Within 1.5 eV of the Fermi level it is lowest (0.23) at the upper end of that range.", "The remaining notes are on the crystal's structure and ground state.", "DFT often gives a metal weak moments, outside its 4f shells, that the real one lacks, so this one's may not be real."]}, "run_times": {"this_property": ["Our DFT code, r²SCAN single point with density of states (11 atoms, 360 k-points, 2,736-point k-mesh for the density of states, spin-polarised): 47 s on 16 vCPUs (AMD EPYC)."]}}